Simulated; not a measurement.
{"film": "amorphous In–Ga–Zn oxide (In:Ga:Zn = 3:2:1)", "defect": "one added H", "method": "Plane-wave PAW DFT in VASP 6.6.1, with the potentials In_d, Ga_d_GW, Zn, O and H, at 450 eV, in a periodic amorphous cell of about 72 metal atoms, made self-consistent at the one k-point (¼, ¼, ¼). Each run begins with a rough one in PBEsol, which in a charged cell gives a BRMIX warning, as it starts from neutral atoms. Every run is a single point at a structure that r²SCAN relaxed in our DFT code, in a cell that a learned potential had quenched. A defect's structure is a minimum from a search about one site. It needn't be the lowest there, nor its charge the stable one. The cell has one defect for about 100 O, and a uniform background cancels any charge. Its O are matched to the perfect film's by the least movement, which also names any vacant site, and a distance from the defect is from the nearest of that site and its H. r²SCAN and LAK are meta-GGAs, and HSE06 is a screened hybrid. A shift is a core electron's binding energy, as XPS sees it, less its element's mean in the perfect cell. An initial-state shift has no hole, and is that of the depth of r²SCAN's 1s level, for the metals too. A shift with the hole comes from the cost in total energy of taking an electron from one atom's O 1s, In 3d, Ga 2p or Zn 2p shell and out of the cell, while the valence electrons relax, without spin, and the atoms and the other core electrons are held. That cost less the 1s level's depth is set against its mean over eight O, or two atoms of that metal, drawn at random from the perfect cell, and the difference is added to the initial-state shift. A defect's cell is aligned with the perfect one on the levels of the half of the atoms that lie furthest from the defect. The atoms described are any hydroxyl's O, the nearest metal to any H on metal and, where electrons are trapped, the nearby metal or pair of metals whose spheres gain most s electrons in r²SCAN. Beside an H, those must also match the metals that hold the electrons in our DFT code. If that leaves no O or no metal, the most changed one is added, which is that within 4 Å whose 1s level the defect moves most, up or down. In, Ga and Zn count as bonded to O within 2.65, 2.35 and 2.5 Å, and to H within 2.45, 2.2 and 2.25, and H to O within 1.3.", "film's_making": "The film is modelled by 8 cubic, periodic and stoichiometric cells of 174 atoms, with no surface and no hydrogen of their own. A learned potential cooled each from a melt, at 10 K/ps from 1,900 to 700 K, at no pressure. r²SCAN relaxed the cells to zero pressure, though a cube keeps a shear stress of about 1 GPa, and aged them: it put a vacancy (neutral, and +2) or a proton at each O, or a hydride beside each metal atom, relaxed, undid that and relaxed again, and kept any form that was over 0.04 eV lower with no O–O or metal–metal bond. A wider search can still find lower ones. A sputtered or ALD film isn't made so, and its structure may differ.", "known_errors": "An initial-state shift can have the wrong sign beside a defect: in our first 450 or so defects, r²SCAN's hole added 0.4 to 1.0 eV at a hydroxyl, and took 0.3 to 1.0 eV from a metal with trapped electrons, 0.2 ± 0.1 from a hydride's metal and 0.1 ± 0.2 from an O beside a vacancy. Beside a charged defect that was alone, with no free carriers, the shifts would be roughly 0.2 eV higher for each positive charge and lower for each negative one, which can be 100% of them, and that isn't added. The few drawn atoms leave the zero of the shifts with a hole unsure by about 0.04 eV, or 8% of a shift of 0.5 eV. In five defects' cells, a cutoff of 600 eV or four k-points moved r²SCAN's shifts by at most 0.01 eV, or 2% of their mean size. Between gases, such shifts were within about 5% of those of PySCF with all electrons, though each metal had only two or three gases. No larger cell was tried, and no second code has repeated a film.", "lab_check": "Against hydroxyls' measured O 1s shifts in eight crystalline hydroxides and oxyhydroxides, r²SCAN's were 14% (0.16 eV) off on average, mostly too small, which passes our bar of 25%. LAK's and HSE06's were 12% off. In amorphous InGaZnO₄, ZnGa₂O₄ and ZnAl₂O₄, seven separations of O 1s from a metal's line, less the same in that metal's own oxide, were 92% (0.23 eV) off in r²SCAN, which misses that bar, though the sources themselves scatter by 0.1 to 0.3 eV. The shifts of metal–metal bonds in GaSe and InSe had the right sign and were 33% too small, but are too few for a test. No shift at a vacancy or a hydride was checked.", "series": "XPS shifts: added H atoms in amorphous In–Ga–Zn oxide (In:Ga:Zn = 3:2:1)", "cell": {"name": "cell 5, site 117", "atoms_with_no_defect": "In36 Ga24 Zn12 O102", "side_Å": 12.98, "film's_density_g/cm³": 6.15}, "charge": "+1", "hydrogen_is": "a hydroxyl", "atoms_within_4_Å_of_the_defect_or_described_below,_by_their_numbers_in_this_cell,_xyz_in_Å": "H 174: 0.00 0.00 0.00; O 85: 0.69 -0.48 0.50; O 130: -1.50 0.95 -0.30; Ga 45: -1.25 1.42 1.58; In 0: 1.93 0.86 1.58; O 83: 0.94 0.84 -2.37; In 30: -1.09 0.46 -2.46; In 29: -0.16 -1.53 2.31; In 11: -2.60 -0.99 0.31; O 74: -1.80 -0.18 2.20; Ga 47: 2.69 -0.48 -0.97; O 104: -1.14 -2.60 0.62; O 91: 1.64 -1.86 -1.59; Zn 67: 0.22 -2.87 -0.77; O 102: 0.33 2.25 1.96; O 120: -2.23 -1.13 -1.79; O 117: 2.77 1.32 -0.44; Zn 70: 1.40 2.49 -1.35; O 143: 1.23 -0.15 3.26; O 172: -0.20 3.44 -0.64; O 113: 3.35 -0.94 0.75; In 17: -2.32 2.90 -0.78", "about_this_form": ["A wider search in r²SCAN has since found a lower form at this site and charge."], "atoms": [{"line": "O 1s of atom 85", "is": "a hydroxyl's O", "neighbours_(and_how_many_O_each_metal_has)": "In at 2.12 Å (6 O), In at 2.26 Å (6 O); H at 0.976 Å", "from_the_defect_Å": 0.98, "in_the_perfect_film": "Ga at 1.94 Å (5 O), Ga at 2.08 Å (6 O), In at 2.14 Å (6 O), In at 2.29 Å (6 O)", "moved_from_there_Å": 0.45, "initial-state_shift_in_r²SCAN_eV": 0.5, "of_which_the_change_from_the_perfect_film_eV": 0.65, "shift_with_the_hole_eV": {"r²SCAN": 1.1, "LAK": 1.25, "HSE06": 1.11}}, {"line": "Ga 2p of atom 45", "is": "the most changed metal within 4 Å", "neighbours": "O at 1.80, 1.82, 1.88 and 1.95 Å; nearest metal In at 2.98 Å", "from_the_defect_Å": 2.46, "in_the_perfect_film": "O at 1.91, 1.93, 1.94, 2.08, 2.08 and 2.16 Å; nearest metal In at 2.91 Å", "moved_from_there_Å": 0.63, "initial-state_shift_in_r²SCAN_eV": 0.37, "of_which_the_change_from_the_perfect_film_eV": 0.5, "shift_with_the_hole_eV": {"r²SCAN": 0.36, "LAK": 0.37, "HSE06": 0.35}}], "other_atoms_within_4_Å": {"columns": "the atom (and its neighbours), its distance from the defect in Å, its initial-state shift in r²SCAN, and the change in that from the perfect film, in eV", "rows": ["O 130 (In3Ga) 1.80 0.19 0.42", "In 0 (6 O) 2.64 -0.13 0.25", "O 83 (InGaZn, was InGa2Zn) 2.69 -0.05 -0.47", "In 30 (5 O) 2.73 0.32 0.14", "In 29 (6 O) 2.77 -0.50 0.12", "In 11 (6 O) 2.80 -0.07 0.25", "O 74 (In2Ga) 2.85 -0.03 0.61", "Ga 47 (4 O, was 5 O) 2.90 0.23 0.12", "O 104 (In3Zn) 2.90 -0.02 0.14", "O 91 (Ga2Zn) 2.95 -0.20 -0.17", "Zn 67 (4 O) 2.98 -0.06 -0.06", "O 102 (In2GaZn) 3.00 0.42 0.50", "O 120 (In2Ga) 3.08 0.01 0.34", "O 117 (In2GaZn) 3.10 0.27 0.38", "Zn 70 (5 O) 3.16 -0.31 -0.13", "O 143 (In2Ga) 3.49 -0.43 0.09", "O 172 (In2Zn, was In2GaZn) 3.51 -0.66 -0.42", "O 113 (In3Ga) 3.56 0.13 0.21", "In 17 (6 O) 3.79 0.08 0.07"]}, "initial-state_shifts_in_r²SCAN_of_the_cell's_101_O_other_than_a_hydroxyl's": {"mean_change_from_the_perfect_film_of_the_11_within_4_Å_eV": 0.15, "greatest_eV": {"here": 1.05, "at_the_same_sites_in_the_perfect_film": 0.63}, "number_over_+0.8_eV": {"here": 2, "at_the_same_sites_in_the_perfect_film": 0}}, "rough_addition_to_the_shifts_beside_the_defect_if_it_were_alone,_with_no_background_or_free_carriers,_as_a_point_charge_in_the_film's_calculated_static_permittivity_eV": 0.18, "mean_seconds_for_one_hole_on_16_vCPUs,_with_the_last_two_starting_from_r²SCAN's_orbitals": {"the start in PBEsol": 298, "r²SCAN": 448, "LAK": 511, "HSE06": 3304}, "run_times": ["r²SCAN ground state, with core levels and field gradients, in VASP, 2 runs (174 to 175 atoms): 596 to 626 s each on 16 vCPUs (Intel Xeon).", "single points with a core hole in r²SCAN, then LAK, then HSE06, in VASP, 2 runs (175 atoms): 4,269 to 4,857 s each on 16 vCPUs (AMD EPYC, Intel Xeon).", "LAK ground state, with core levels and field gradients, in VASP (175 atoms): 1,042 s on 16 vCPUs (Intel Xeon).", "HSE06 ground state, with core levels and field gradients, in VASP (175 atoms): 3,528 s on 16 vCPUs (AMD EPYC)."]}